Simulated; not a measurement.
{"formula": "La2Ag4Zn3In", "space_group": "P-4m2", "property": "electric field gradients and quadrupole couplings", "method": {"name": "r²SCAN", "program": "dft", "known_error": "In our tests on 74 crystals, 83 quadrupole couplings of various elements lay typically 10% from the measured ones, and within 25% four times in five, though small ones can be far off."}, "notes": ["The gradients are for atoms at rest. Vzz is the tensor's principal value of largest size. A coupling is the size of eQVzz/h, for the isotope's tabulated quadrupole moment Q (Stone, IAEA, INDC(NDS)-0833, 2021). A site's number counts its element's sites in the structure's order.", "Spin–orbit coupling is left out, which can move the gradients at and beside In. In our tests it moved some heavy elements' by next to nothing, and Bi's in Bi₂Se₃ by over half."], "caution": "Some of these results are doubtful; see the notes after them.", "structure": {"cell": {"a": 4.357, "c": 11.478}, "sites": [["La", "2g", 0, 0.5, 0.2435], ["Ag", "1a", 0, 0, 0], ["Ag", "1b", 0.5, 0.5, 0], ["Ag", "2g", 0, 0.5, 0.6466], ["Zn", "1c", 0.5, 0.5, 0.5], ["Zn", "2g", 0, 0.5, 0.8706], ["In", "1d", 0, 0, 0.5]], "relaxed_in": "r²SCAN", "starting_structure": "a calculated one from the Alexandria database"}, "values": {"sites": {"La": {"Vzz_1e21_V_per_m2": 4.87, "asymmetry": 0.08, "isotope": "139La", "quadrupole_coupling_size_MHz": 24.3, "highest_NQR_line_MHz": 5.19}, "Ag1": {"Vzz_1e21_V_per_m2": -2.86, "asymmetry": 0.0}, "Ag2": {"Vzz_1e21_V_per_m2": -2.53, "asymmetry": 0.0}, "Ag3": {"Vzz_1e21_V_per_m2": -3.11, "asymmetry": 0.99}, "Zn1": {"Vzz_1e21_V_per_m2": -2.22, "asymmetry": 0.0, "isotope": "67Zn", "quadrupole_coupling_size_MHz": 6.54, "highest_NQR_line_MHz": 1.96}, "Zn2": {"Vzz_1e21_V_per_m2": -1.95, "asymmetry": 0.14, "isotope": "67Zn", "quadrupole_coupling_size_MHz": 5.74, "highest_NQR_line_MHz": 1.72}, "In": {"Vzz_1e21_V_per_m2": -9.83, "asymmetry": 0.0, "Vzz_axis": "along c", "isotope": "115In", "quadrupole_coupling_size_MHz": 183, "highest_NQR_line_MHz": 30.6}}}, "ground_state": {"method": "r²SCAN", "program": "dft", "energy_above_hull_meV_per_atom": 62, "magnetic_order": "none"}, "notes_on_the_results": {"notes": ["By Löwdin's projections, In's p orbital along the axis of Vzz holds 1.01 electrons, and the two across it 0.93 each on average. These counts move charge from anions to cations, so they compare only between sites with like neighbours, and to about 0.03 electron. In our tests an imbalance of under 0.2 electron followed the gradient poorly.", "At La, Ag1, Ag2, Ag3, Zn1 and Zn2, a coarser mesh of k-points may change the gradient by up to a quarter, or by 0.04 × 10²¹ V/m² where it is small.", "Where the asymmetry is near 1, Vzz's sign and axis say little."]}, "run_times": {"this_property": ["r²SCAN single point with electric field gradients, 2 runs (10 atoms): 13 s (864 k-points) and 33 s (1,690 k-points) on 16 vCPUs (AMD EPYC).", "r²SCAN single point (10 atoms, 384 k-points): 35 s on 4 vCPUs (AMD EPYC).", "Together these used 15 vCPU-minutes."]}}